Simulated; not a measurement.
{"formula": "Ba2PtGa5", "space_group": "Cmcm", "property": "relaxed structure and formation energy", "method": {"name": "r²SCAN", "program": "dft", "known_error": "On alloys and other crystals with few anions or none in our tests, it missed measured formation enthalpies by 0.05 eV per atom and volumes by 1.5% on average. Its competing phases and elements may have used any of our builds. Put on one zero, their energies agreed within 0.13 meV per atom in nine of ten, but about one magnetic run in fifty ended in another state."}, "notes": ["The values with spin–orbit coupling rest on a further run, with no atom moved. All the others leave it out.", "The hull is built from a list of measured and predicted phases of these elements, in the same method. Most of those were relaxed by a learned potential and then loosely by DFT, which in a few left the potential's cell as it was.", "In our tests the cohesive energies of 22 transition metals missed by 0.4 eV per atom on average, and a compound carries its elements' errors in proportion.", "The states at the Fermi level are averaged over about 0.1 eV.", "A label such as Ba1 counts that element's sites, in the structure's order.", "The formation energy is relative to bcc Ba, fcc Pt and α-Ga.", "Our list of phases has no other structure of this formula, so none was compared."], "values": {"formation_energy_eV_per_atom": -0.585, "energy_above_hull_meV_per_atom": 78, "cohesive_energy_eV_per_atom": 3.58, "band_gap_eV": 0.0, "states_at_fermi_level_per_eV_per_atom": 0.27, "unenhanced_sommerfeld_coefficient_mJ_per_K2_per_mol_of_atoms": 0.64, "density_g_per_cm3": 7.11, "volume_Å3_per_atom": 23.9, "magnetic_order": "none", "formation_energy_with_spin_orbit_eV_per_atom": -0.575, "band_gap_with_spin_orbit_eV": 0.0, "states_at_fermi_level_with_spin_orbit_per_eV_per_atom": 0.27, "dimensions_of_bonding": 3, "is_polar": false, "nearest_neighbours_Å": {"Pt–Ga": 2.54, "Ga–Ga": 2.56, "Ba–Ga": 3.35}, "neighbours": {"Ba1": "10 Ga (2 at 3.41, 4 at 3.43 and 4 at 3.54 Å) and 4 Pt at 3.46 Å", "Ba2": "12 Ga (8 at 3.35, 2 at 3.37 and 2 at 3.71 Å) and 2 Pt at 3.41 Å", "Pt": "3 Ga (1 at 2.54 and 2 at 2.57 Å) and 6 Ba (2 at 3.41 and 4 at 3.46 Å)", "Ga1": "1 Pt at 2.54 Å, 6 Ga (2 at 2.72 and 4 at 3.22 Å) and 4 Ba at 3.54 Å", "Ga2": "6 Ga (3 at 2.56 to 2.67 and 3 at 3.22 to 3.33 Å) and 4 Ba (2 at 3.35, 1 at 3.37 and 1 at 3.41 Å)", "Ga3": "1 Pt at 2.57 Å, 4 Ga (2 at 2.67, 1 at 2.72 and 1 at 3.33 Å) and 5 Ba (2 at 3.35, 2 at 3.43 and 1 at 3.71 Å)"}, "lowest_mixture_of_other_formulas": [{"formula": "BaGa4", "space_group": "I4/mmm", "share_of_atoms": 0.625, "formation_energy_eV_per_atom": -0.509, "structure_is_from": "the Materials Project"}, {"formula": "BaPtGa", "space_group": "P2_13", "share_of_atoms": 0.375, "formation_energy_eV_per_atom": -0.92, "structure_is_from": "OQMD"}], "energy_above_that_mixture_meV_per_atom": 78}, "structure": {"cell": {"a": 4.594, "b": 18.015, "c": 9.244}, "sites": [["Ba", "4a", 0, 0, 0], ["Ba", "4c", 0, 0.2042, 0.25], ["Pt", "4c", 0, 0.5645, 0.25], ["Ga", "4c", 0, 0.4233, 0.25], ["Ga", "8f", 0, 0.1803, 0.6114], ["Ga", "8f", 0, 0.3584, 0.5154]], "relaxed_in": "r²SCAN", "before_relaxation": {"source": "a calculated one from the Alexandria database", "space_group": "Cmcm", "cell": {"a": 4.67, "b": 18.003, "c": 9.344}, "sites": [["Ba", "4a", 0, 0, 0], ["Ba", "4c", 0, 0.2042, 0.25], ["Pt", "4c", 0, 0.5636, 0.25], ["Ga", "4c", 0, 0.4214, 0.25], ["Ga", "8f", 0, 0.1828, 0.6099], ["Ga", "8f", 0, 0.3574, 0.5191]]}}, "notes_on_the_results": {"notes": ["DFT reaches this structure both by itself and after a learned potential has taken the relaxation's first steps. No distortion of lower symmetry was looked for, except any that an order of spins or orbitals brings, so the crystal may be unstable against one.", "No moments survive from a start with parallel spins.", "Its electrons could fill whole bands, but these overlap the next by at least 0.94 eV."]}, "run_times": {"relaxation_and_ground_state": ["The learned potential PET-MAD, first guess at the structure, which DFT may not use (16 atoms): 13 s on 4 vCPUs (Intel Xeon).", "r²SCAN single point, 3 runs (16 atoms): from 23 s to 41 s (both of those: 24 k-points, spin-polarised) on 4 vCPUs (Intel Xeon), summing to 92 s.", "r²SCAN single point, 2 runs (16 atoms): 10 s (80 k-points, spin-polarised, light settings) and 11 s (270 k-points) on 16 vCPUs (AMD EPYC).", "r²SCAN relaxation, 3 runs (16 atoms): from 9 s (48 k-points, 5 steps) to 28 s (108 k-points, 11 steps) on 16 vCPUs (AMD EPYC), summing to 53 s.", "r²SCAN single point with band energies (16 atoms, 144 k-points, bands at 142 k-points): 17 s on 16 vCPUs (AMD EPYC).", "r²SCAN single point with density of states (16 atoms, 80 k-points, 640-point k-mesh for the density of states): 21 s on 16 vCPUs (AMD EPYC).", "r²SCAN+SOC single point with density of states (16 atoms, 80 k-points, 640-point k-mesh for the density of states): 2.3 min on 16 vCPUs (Intel Xeon).", "Together these used 73 vCPU-minutes."]}}